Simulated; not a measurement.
{"formula": "NbNi8Pt3", "space_group": "P3m1", "property": "relaxed structure and formation energy", "method": {"name": "r²SCAN", "program": "dft", "known_error": "On magnetic metals in our tests, it missed measured formation enthalpies by 0.08 eV per atom and volumes by 2% on average. Its competing phases and elements may have used any of our builds. Put on one zero, their energies agreed within 0.13 meV per atom in nine of ten, but about one magnetic run in fifty ended in another state."}, "notes": ["A learned potential took the relaxation's first steps, and DFT finished it. No distortion of lower symmetry was looked for, except any that an order of spins or orbitals brings, so the crystal may be unstable against one.", "The values with spin–orbit coupling rest on a further run, with no atom moved and the spins started along c. All the others leave it out.", "The hull is built from a list of measured and predicted phases of these elements, in the same method. Most of those were relaxed by a learned potential and then loosely by DFT, which in a few left the potential's cell as it was.", "In our tests the cohesive energies of 22 transition metals missed by 0.4 eV per atom on average, and a compound carries its elements' errors in proportion.", "The states at the Fermi level are averaged over about 0.1 eV.", "A label such as Ni1 counts that element's sites, in the structure's order.", "The formation energy is relative to bcc Nb, ferromagnetic fcc Ni and fcc Pt.", "Our list of phases has no other structure of this formula, so none was compared.", "r²SCAN can give a metal moments that are too large, or that the real one lacks, and can choose the wrong order."], "structure": {"cell": {"a": 4.707, "c": 7.596}, "sites": [["Nb", "1a", 0, 0, 0], ["Ni", "1b", "1/3", "2/3", 0.0705], ["Ni", "1b", "1/3", "2/3", 0.5727], ["Ni", "3d", 0.1639, 0.8361, 0.3189], ["Ni", "3d", 0.5027, 0.4973, 0.8173], ["Pt", "1a", 0, 0, 0.6327], ["Pt", "1c", "2/3", "1/3", 0.1236], ["Pt", "1c", "2/3", "1/3", 0.5019]], "relaxed_in": "r²SCAN", "before_relaxation": {"source": "a calculated one from the Alexandria database", "space_group": "P3m1", "cell": {"a": 4.751, "c": 7.687}, "sites": [["Nb", "1a", 0, 0, 0], ["Ni", "1b", "1/3", "2/3", 0.0688], ["Ni", "1b", "1/3", "2/3", 0.5704], ["Ni", "3d", 0.1641, 0.8359, 0.3183], ["Ni", "3d", 0.5027, 0.4973, 0.8178], ["Pt", "1a", 0, 0, 0.6327], ["Pt", "1c", "2/3", "1/3", 0.1242], ["Pt", "1c", "2/3", "1/3", 0.5035]]}}, "values": {"formation_energy_eV_per_atom": -0.166, "energy_above_hull_meV_per_atom": 81, "cohesive_energy_eV_per_atom": 5.22, "band_gap_eV": 0.0, "states_at_fermi_level_per_eV_per_atom": 0.81, "unenhanced_sommerfeld_coefficient_mJ_per_K2_per_mol_of_atoms": 1.91, "density_g_per_cm3": 13.08, "volume_Å3_per_atom": 12.15, "magnetic_order": "ferromagnetic", "kind_of_order_is_decided_in_this_method": true, "net_moment_μB_per_formula_unit": 4.64, "formation_energy_with_spin_orbit_eV_per_atom": -0.163, "band_gap_with_spin_orbit_eV": 0.0, "states_at_fermi_level_with_spin_orbit_per_eV_per_atom": 0.83, "dimensions_of_bonding": 3, "is_polar": true, "nearest_neighbours_Å": {"Ni–Ni": 2.31, "Ni–Pt": 2.68, "Nb–Ni": 2.73}, "neighbours": {"Nb": "12 Ni (6 at 2.73 and 6 at 2.77 Å) and 4 Pt (1 at 2.79 and 3 at 2.88 Å)", "Ni1": "6 Ni (3 at 2.34 and 3 at 2.37 Å), 3 Pt at 2.75 Å and 3 Nb at 2.77 Å [icosahedron]", "Ni2": "6 Ni (3 at 2.32 and 3 at 2.37 Å) and 6 Pt (3 at 2.76 and 3 at 2.77 Å) [icosahedron]", "Ni3": "6 Ni at 2.32 to 2.39 Å, 5 Pt (3 at 2.73 and 2 at 2.78 Å) and 1 Nb at 2.77 Å [icosahedron]", "Ni4": "6 Ni at 2.31 to 2.39 Å, 4 Pt (1 at 2.68 and 3 at 2.74 Å) and 2 Nb at 2.73 Å [icosahedron]", "Pt1": "12 Ni (3 at 2.73, 6 at 2.74 and 3 at 2.76 Å), 1 Nb at 2.79 Å and 3 Pt at 2.89 Å", "Pt2": "12 Ni (3 at 2.68, 3 at 2.75 and 6 at 2.78 Å), 1 Pt at 2.87 Å and 3 Nb at 2.88 Å", "Pt3": "12 Ni (6 at 2.73, 3 at 2.74 and 3 at 2.77 Å) and 4 Pt (1 at 2.87 and 3 at 2.89 Å)"}, "lowest_mixture_of_other_formulas": [{"formula": "Ni3Pt", "space_group": "Pm-3m", "share_of_atoms": 0.333, "formation_energy_eV_per_atom": -0.09, "structure_is_from": "the Materials Project"}, {"formula": "NbNiPt2", "space_group": "Pmmn", "share_of_atoms": 0.333, "formation_energy_eV_per_atom": -0.651, "structure_is_by_analogy": true}, {"formula": "Ni", "share_of_atoms": 0.333}], "energy_above_that_mixture_meV_per_atom": 81}, "run_times": {"relaxation_and_ground_state": ["The learned potential PET-OMat, first guess at the structure, which DFT may not use (12 atoms): 9 s on 4 vCPUs (AMD EPYC).", "r²SCAN single point, 2 runs (12 atoms): 27 s (75 k-points, spin-polarised) and 31 s (450 k-points, light settings) on 4 vCPUs (Intel Xeon).", "r²SCAN single point, 22 runs (spin-polarised): from 17 s (12 atoms, 450 k-points, light settings) to 4.6 min (24 atoms, 288 k-points, light settings) on 16 vCPUs, summing to 21 min.", "r²SCAN relaxation, 2 runs (spin-polarised): 53 s (24 atoms, 192 k-points, 4 steps) and 54 s (12 atoms, 288 k-points, 5 steps) on 16 vCPUs (Intel Xeon).", "r²SCAN single point (12 atoms, 450 k-points, spin-polarised, light settings): 4.3 min on 16 vCPUs (Intel Xeon).", "r²SCAN single point with band energies (12 atoms, 864 k-points, bands at 190 k-points, spin-polarised): 1.7 min on 16 vCPUs (Intel Xeon).", "r²SCAN single point with density of states (12 atoms, 144 k-points, 1,152-point k-mesh for the density of states, spin-polarised): 17 s on 16 vCPUs (AMD EPYC).", "r²SCAN+SOC single point with density of states (12 atoms, 144 k-points, 1,152-point k-mesh for the density of states): 2.0 min on 16 vCPUs (Intel Xeon).", "Together these used 8.5 vCPU-hours."]}}